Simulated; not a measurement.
{"formula": "C7H12N4O3S", "space_group": "P2_1", "property": "Bader charges", "method": {"name": "r²SCAN+rVV10, with Bader's analysis of the density", "program": "our DFT code", "known_error": "In our tests on over 100 crystals, our DFT code's and VASP's mean charges of an element differed by 0.01 e in the median, and by about 0.3 e at most, in perchlorates, where our DFT code's match a calculation with all the electrons."}, "notes": ["Sites are numbered by element in the order of the structure's list, and are given only where an element's atoms differ by 0.05 e or more.", "A Bader charge is not an oxidation state: in a salt it's usually smaller, and in an alloy it also counts how the atoms share the space.", "Our own script averages the atoms' charges, and gives any maximum of the density on a bond between two like atoms of a non-metal or metalloid to those atoms.", "The remaining notes are on the crystal's structure and ground state.", "In a crystal of molecules, the gap in r²SCAN+rVV10 was typically 35 to 45% narrower than by G₀W₀ in our tests."], "values": {"mean_charges_e": {"C": 0.28, "H": 0.37, "O": -1.35, "N": -1.36, "S": 3.16}, "charges_of_unlike_sites_e": {"C1": 1.77, "C2": -0.02, "C3": -0.02, "C4": -0.23, "C5": 0.47, "C6": -0.02, "C7": -0.02, "H1": 0.49, "H2": 0.06, "H3": 0.09, "H4": 0.43, "H5": 0.51, "H6": 0.51, "H7": 0.48, "H8": 0.45, "H9": 0.61, "H10": 0.07, "H11": 0.08, "H12": 0.63, "O1": -1.39, "O2": -1.25, "O3": -1.41, "N1": -1.32, "N2": -1.32, "N3": -1.55, "N4": -1.25}, "mean_basin_volumes_Å3": {"C": 9.7, "H": 3.9, "O": 17.8, "N": 16.2, "S": 5.6}}, "structure": {"cell": {"a": 5.477, "b": 7.229, "c": 12.252, "beta": 93.09}, "sites": [["C", "2a", 0.0452, 0, 0.1341], ["C", "2a", 0.0505, 0.3187, 0.406], ["C", "2a", 0.0609, 0.2999, 0.5185], ["C", "2a", 0.2412, 0.253, 0.3459], ["C", "2a", 0.2616, 0.2125, 0.5728], ["C", "2a", 0.4397, 0.1617, 0.3985], ["C", "2a", 0.4489, 0.1415, 0.5105], ["H", "2a", 0.0736, 0.2449, 0.913], ["H", "2a", 0.0866, 0.8537, 0.435], ["H", "2a", 0.1034, 0.8866, 0.6359], ["H", "2a", 0.1206, 0.2092, 0.723], ["H", "2a", 0.2162, 0.694, 0.837], ["H", "2a", 0.2462, 0.779, 0.0887], ["H", "2a", 0.3217, 0.469, 0.8541], ["H", "2a", 0.3898, 0.0995, 0.7171], ["H", "2a", 0.3965, 0.155, 1.0115], ["H", "2a", 0.3973, 0.5709, 0.4486], ["H", "2a", 0.4134, 0.6073, 0.6481], ["H", "2a", 0.4546, 0.0695, 0.8996], ["O", "2a", 0.0381, 0.4171, 0.1755], ["O", "2a", 0.4315, 0.1877, 0.9361], ["O", "2a", 0.4864, 0.3786, 0.1878], ["N", "2a", 0.0759, 0.8245, 0.1051], ["N", "2a", 0.1791, 0.5576, 0.8449], ["N", "2a", 0.2472, 0.1068, 0.1419], ["N", "2a", 0.2786, 0.1992, 0.6844], ["S", "2a", 0.2455, 0.2995, 0.2058]], "relaxed_in": "r²SCAN+rVV10", "starting_structure": "a measured one from the Crystallography Open Database"}, "ground_state": {"method": "r²SCAN+rVV10", "program": "our DFT code", "energy_above_hull_meV_per_atom": 154, "magnetic_order": "none"}, "notes_on_the_results": {"notes": ["The remaining notes are on the crystal's structure and ground state.", "Its volume ends 6% smaller than in the measured structure from which it began. The calculation leaves out thermal and zero-point expansion."]}, "run_times": {"this_property": ["Our DFT code, r²SCAN+rVV10 single point with Bader charges (54 atoms, 105 k-points): 34 s on 16 vCPUs (AMD EPYC)."]}}